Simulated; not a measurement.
{"formula": "La2CuMnO6", "space_group": "C2/m", "property": "magnetic ground state among collinear orders", "method": {"name": "r²SCAN+U (U = 1.7 eV on Mn)", "program": "dft", "known_error": "On oxides and halides with a U in our tests, it told rightly whether a magnet has a net moment or is an antiferromagnet in 158 of 184, missed measured ordered moments by 0.3 μB on average, and gave an order to 10 of 11 that really have none. Its competing phases and elements may have used one too. Put on one zero, their energies agreed within 0.13 meV per atom in nine of ten, but about one magnetic run in fifty ended in another state."}, "notes": ["The moments are spins alone, and a site's is that within a sphere whose radius is about 0.4 of its atom's shortest bond.", "A label such as O2 counts that element's sites, in the structure's order."], "caution": "Some of these results are doubtful; see the notes after them.", "values": {"magnetic_order": "antiferromagnetic", "kind_of_order_is_decided_in_this_method": true, "net_moment_μB_per_formula_unit": 0.0, "site_moments_μB": {"Cu": [0.65, -0.65], "Mn": [2.72, -2.72], "O2": [0.06, -0.06]}, "list_of_orders_from_another_structure_or_filling": [{"order": "the ground state's order (spins opposed in none of the Cu–Mn pairs at 3.82 Å and all at 4.05 Å)", "energy_meV_per_magnetic_atom": -8.1}, {"order": "parallel spins", "energy_meV_per_magnetic_atom": 0}, {"order": "spins opposed in half of the Cu–Mn pairs at 3.82 Å and half at 4.05 Å", "energy_meV_per_magnetic_atom": 9.4}, {"order": "spins opposed in half of the Cu–Mn pairs at 3.82 Å and none at 4.05 Å", "energy_meV_per_magnetic_atom": 23}, {"order": "Cu opposed to Mn (spins opposed in all of the Cu–Mn pairs at 3.82 Å and all at 4.05 Å)", "energy_meV_per_magnetic_atom": 42}]}, "structure": {"cell": {"a": 9.728, "b": 5.364, "c": 5.434, "beta": 123.65}, "sites": [["La", "4i", 0.2514, 0, 0.7604], ["Cu", "2a", 0, 0, 0], ["Mn", "2d", 0, 0.5, 0.5], ["O", "4i", 0.2716, 0, 0.3449], ["O", "8j", 0.0422, 0.2522, 0.7885]], "relaxed_in": "r²SCAN+U (U = 1.7 eV on Mn)", "starting_structure": "a calculated one from the Alexandria database"}, "ground_state": {"method": "r²SCAN+U", "program": "dft", "energy_above_hull_meV_per_atom": 0}, "notes_on_the_results": {"notes": ["By their coarse meshes of k-points, the list's energies can be several meV off.", "The runs in the list of orders had another structure, spin state or filling of the orbitals than the ground state, so their energies don't measure the coupling of its spins.", "The crystal's relaxation began in space group R-3 with 10 atoms in the primitive cell, and didn't keep that symmetry.", "Spins are parallel out to 3.82 Å, and opposed in all of the Cu–Mn pairs at 4.05 Å and in none of the Cu–Cu pairs at 5.36 Å. The spins form alternating (100) layers, 4.0 Å apart. The pairs that O bridges at over 140° are Cu–O–Mn at 3.82 Å (160°), all parallel; and Cu–O–Mn at 4.05 Å (158°), all opposed.", "This is the lowest state found from 23 collinear starts. The list's distances and energies, per Cu or Mn atom, are from rougher runs with fewer k-points, on one structure close to the final one. With the two compared states relaxed and with the full k-points, this state lies 8.1 meV per Cu or Mn atom below parallel spins. The list leaves out further states, from +51 up. In the list, the state at +42 is a metal.", "The starting structure's symmetry leaves electrons in a partly filled degenerate level, so strains that split it were tried too, and led to this state.", "Parallel spins gain 54 meV per Cu or Mn atom on leaving the crystal's symmetry, under which the electrons share a degenerate level's orbitals equally. That comes from filling some of those orbitals rather than others, together with the distortion, and mostly from the filling if the atoms hardly move. The comparison of the orders allows for it.", "The electrons with a U may settle in several states, and this is the lowest that a search found in this cell.", "The crystal has moments on Cu, which has no U, and in our tests on such compounds the gap in r²SCAN+U was typically a third of HSE06's."]}}